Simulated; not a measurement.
{"formula": "Na2Sr3PbO6", "space_group": "C2/m", "property": "spin–orbit splittings at the band edges", "method": {"name": "r²SCAN with spin–orbit coupling", "program": "dft", "known_error": "In our tests on 11 semiconductors with no atom heavier than tellurium, r²SCAN's split-off energies were typically 5% under the measured ones (in Carrier and Wei, arXiv:cond-mat/0403409), while its gaps are usually too narrow, and its spin splittings have had only one test against measurement (Sakano et al., arXiv:1205.3005)."}, "notes": ["The bands, and so the gap, were made self-consistent with spin–orbit coupling, with no atom moved.", "The crystal has an inversion, which with time reversal keeps every level twofold, so no band's spins are split.", "Coordinates of k are in the reciprocal axes of the conventional cell.", "The remaining notes are on the crystal's structure and ground state.", "The gap in r²SCAN is typically 20 to 30% too narrow, by our tests."], "structure": {"cell": {"a": 6.147, "b": 10.614, "c": 5.901, "beta": 110.17}, "sites": [["Na", "4g", 0, 0.1657, 0], ["Sr", "2c", 0, 0, 0.5], ["Sr", "4h", 0, 0.3264, 0.5], ["Pb", "2b", 0, 0.5, 0], ["O", "4i", 0.2785, 0, 0.2372], ["O", "8j", 0.2315, 0.3473, 0.2357]], "relaxed_in": "r²SCAN", "starting_structure": "a calculated one from the Alexandria database"}, "values": {"r²SCAN_gap_without_the_coupling_eV": 2.04, "r²SCAN_gap_with_the_coupling_eV": 2.06, "valence_top_at": "near k = (0, 0.33, 0)", "conduction_bottom_at": "Γ", "valence_spin_splitting_meV": 0, "valence_spin_splitting_coefficient_α_eV_Å": 0, "conduction_spin_splitting_meV": 0, "conduction_spin_splitting_coefficient_α_eV_Å": 0}, "ground_state": {"method": "r²SCAN", "program": "dft", "energy_above_hull_meV_per_atom": 56, "magnetic_order": "none"}, "notes_on_the_results": {"notes": ["Without the coupling, neither edge is a threefold level that lies clear of the other bands, so no split-off energy is given."]}, "run_times": {"this_property": ["r²SCAN+SOC single point with band energies (12 atoms, 60 k-points, with a search for the band edges over many further k-points): 21 s on 16 vCPUs (Intel Xeon)."]}}